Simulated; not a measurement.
{"formula": "Ta4Co5Sb5", "space_group": "I-4", "property": "relaxed structure and formation energy", "method": {"name": "r²SCAN", "program": "dft", "known_error": "On compounds other than oxides and halides in our tests, it missed measured formation enthalpies by 0.06 eV per atom and volumes by 1.6% on average. Its competing phases and elements may have used any of our builds. Put on one zero, their energies agreed within 0.13 meV per atom in nine of ten, but about one magnetic run in fifty ended in another state."}, "notes": ["A learned potential took the relaxation's first steps, and DFT finished it. No distortion of lower symmetry was looked for, except any that an order of spins or orbitals brings, so the crystal may be unstable against one.", "The values with spin–orbit coupling rest on a further run, with no atom moved. All the others leave it out.", "The hull is built from a list of measured and predicted phases of these elements, in the same method. Most of those were relaxed by a learned potential and then loosely by DFT, which in a few left the potential's cell as it was.", "In our tests the cohesive energies of 22 transition metals missed by 0.4 eV per atom on average, and a compound carries its elements' errors in proportion.", "A label such as Co1 counts that element's sites, in the structure's order.", "Our list of phases has no other structure of this formula, so none was compared.", "r²SCAN puts the magnetic metals Cr, Fe and Co too low in energy beside many of their compounds, so one that has been made can seem unstable, most of all where that element is among its competing phases. In our tests, the formation energies of CoSb, Co₂P, Zr₂Co, HfCo₂, FeGe, FeSi and Cr₃Si lay about 0.1 to 0.2 eV per atom above measured ones, but those of Pt's alloys with Cr or Fe (CrPt₃, FePt, FePt₃ and Fe₃Pt) lay about as far below.", "The gap in r²SCAN is typically 20 to 30% too narrow, by our tests."], "structure": {"cell": {"a": 9.262, "c": 5.913}, "sites": [["Ta", "8g", 0.0965, 0.199, 0.2546], ["Co", "2a", 0, 0, 0], ["Co", "8g", 0.1081, 0.7133, 0.4781], ["Sb", "2c", 0, 0.5, 0.25], ["Sb", "8g", 0.0913, 0.2177, 0.7556]], "relaxed_in": "r²SCAN", "before_relaxation": {"source": "a calculated one from the Open Quantum Materials Database", "space_group": "I-4", "cell": {"a": 9.314, "c": 5.945}, "sites": [["Ta", "8g", 0.0964, 0.1989, 0.2547], ["Co", "2a", 0, 0, 0], ["Co", "8g", 0.1084, 0.7135, 0.4778], ["Sb", "2c", 0, 0.5, 0.25], ["Sb", "8g", 0.0906, 0.2183, 0.756]]}}, "values": {"formation_energy_eV_per_atom": -0.311, "energy_above_hull_meV_per_atom": 0, "cohesive_energy_eV_per_atom": 5.18, "band_gap_eV": 1.24, "gap_is_direct": false, "least_direct_gap_eV": 1.44, "density_g_per_cm3": 10.65, "volume_Å3_per_atom": 18.11, "magnetic_order": "none", "formation_energy_with_spin_orbit_eV_per_atom": -0.306, "band_gap_with_spin_orbit_eV": 1.21, "least_direct_gap_with_spin_orbit_eV": 1.43, "dimensions_of_bonding": 3, "is_polar": false, "nearest_neighbours_Å": {"Ta–Co": 2.45, "Co–Sb": 2.49}, "neighbours": {"Ta": "4 Co at 2.45 to 2.54 Å and 6 Sb at 2.91 to 3.08 Å", "Co1": "4 Ta at 2.54 Å and 4 Sb at 2.62 Å", "Co2": "3 Ta (1 at 2.45, 1 at 2.50 and 1 at 2.51 Å) and 4 Sb at 2.49 to 2.59 Å", "Sb1": "4 Co at 2.59 Å and 4 Ta at 2.93 Å", "Sb2": "4 Co at 2.49 to 2.62 Å and 5 Ta at 2.91 to 3.08 Å"}, "shortest_distances_of_other_pairs_Å": {"Sb–Sb": 3.89}, "lowest_mixture_of_other_formulas": [{"formula": "TaCo", "space_group": "Pm-3m", "share_of_atoms": 0.496, "formation_energy_eV_per_atom": -0.207, "structure_is_from": "the Materials Project"}, {"formula": "CoSb3", "space_group": "Im-3", "share_of_atoms": 0.436, "formation_energy_eV_per_atom": -0.142, "structure_is_from": "the Materials Project"}, {"formula": "Ta5Sb4", "space_group": "I4/m", "share_of_atoms": 0.068, "formation_energy_eV_per_atom": -0.208, "structure_is_from": "the Materials Project"}], "energy_above_that_mixture_meV_per_atom": -132}, "notes_on_the_results": {"notes": ["The formation energy is relative to bcc Ta, ferromagnetic fcc Co (lower in r²SCAN than its usual form) and rhombohedral Sb.", "The relaxed crystal is itself among the listed phases, one from OQMD.", "No moments survive from a start with parallel spins.", "The band gap is indirect, from the zone-boundary point k = (0.5, 0, 0.5) to the zone-boundary point k = (0.5, 0.5, 0). The least direct gap lies at a point near k = (0, 0, 0.67). Here k is in the reciprocal axes of the conventional cell."]}, "run_times": {"relaxation_and_ground_state": ["The learned potential PET-OMat, first guess at the structure, which DFT may not use (14 atoms): 8 s on 4 vCPUs (Intel Xeon).", "r²SCAN single point, 3 runs (14 atoms): from 11 s (32 k-points) to 24 s (160 k-points) on 4 vCPUs (AMD EPYC), summing to 58 s.", "r²SCAN relaxation (14 atoms, 32 k-points, 5 steps): 15 s on 4 vCPUs (AMD EPYC).", "r²SCAN single point with band energies, 3 runs (14 atoms, 45 k-points): from 20 s (bands at 24 k-points) to 31 s (bands at 34 k-points) on 4 vCPUs (AMD EPYC), summing to 77 s.", "r²SCAN+SOC single point with band energies (14 atoms, 32 k-points, bands at 10 k-points): 18 s on 16 vCPUs (AMD EPYC).", "Together these used 15 vCPU-minutes."]}}